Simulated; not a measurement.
{"formula": "LaAl", "space_group": "Cmcm", "property": "relaxed structure and ground state", "method": {"name": "rev-vdW-DF2", "program": "VASP 6.6.1", "in_general": "The crystal is relaxed with density functional theory in VASP, a plane-wave PAW code, using rev-vdW-DF2, a nonlocal van der Waals functional, with spin. DFT starts from a learned potential's guess (PET-MAD or PET-OMat) where that lies near the starting structure, and from the starting structure too where the guess goes far. A few collinear magnetic orders are tried wherever a moment survives, and the relaxation keeps the starting symmetry unless such an order lowers it. All this is at 0 K, for perfectly ordered crystals, without zero-point energy, spin–orbit coupling or a Hubbard U. VASP gives the energies, forces and stresses, and our own optimiser moves the atoms and the cell, with the stress corrected for the finite cutoff."}, "structure": {"cell": {"a": 9.424, "b": 7.728, "c": 5.72}, "sites": [["La", "8g", 0.1786, 0.3354, 0.25], ["Al", "4a", 0, 0, 0], ["Al", "4c", 0, 0.6945, 0.25]], "relaxed_in": "rev-vdW-DF2", "starting_structure": "a calculated one from the Materials Project", "before_relaxation": {"space_group": "Cmcm", "cell": {"a": 9.471, "b": 7.795, "c": 5.742}, "sites": [["La", "8g", 0.1774, 0.3357, 0.25], ["Al", "4a", 0, 0, 0], ["Al", "4c", 0, 0.6983, 0.25]]}}, "values": {"volume_Å3_per_atom": 26.04, "density_g_per_cm3": 5.29, "formation_energy_eV_per_atom": -0.429, "band_gap_eV": 0.0, "magnetic_order": "none"}, "notes_on_the_results": {"notes": ["Relaxed LaAl: space group Cmcm, 8 atoms in the primitive cell, 26.04 Å³ per atom, 5.29 g/cm³", "Neighbours: La has 8 Al at 3.22 to 3.58 Å and 5 La (1 at 3.37, 2 at 3.43 and 2 at 3.83 Å). Al1 has 4 Al (2 at 2.76 and 2 at 2.86 Å) and 8 La (4 at 3.41 and 4 at 3.58 Å) [icosahedron]. Al2 has 2 Al at 2.76 Å (62° apart) and 8 La (2 at 3.22, 2 at 3.25 and 4 at 3.33 Å).", "Formation energy: −0.429 eV per atom, from double hcp La (space group P6_3/mmc) and fcc Al (space group Fm-3m).", "Magnetism: no moments. No lower state came from starting with parallel spins.", "Band gap (rev-vdW-DF2): none, so it is a metal. The density of states at the Fermi level, averaged over about 0.1 eV, is 0.43 per eV per atom."]}, "run_times": {"this_calculation": ["VASP, rev-vdW-DF2 single point, 4 runs (8 atoms): from 34 s (24 k-points, spin-polarised, light settings) to 68 s (240 k-points) on 16 vCPUs, summing to 3.4 min.", "The learned potential PET-OMat, finite-difference Hessian to precondition DFT's relaxation, 2 runs (8 atoms): 10 s each on 4 vCPUs (AMD EPYC).", "VASP, rev-vdW-DF2 relaxation, 2 runs (8 atoms): 3.8 min (96 k-points, 5 steps) and 4.0 min (240 k-points, 4 steps) on 16 vCPUs (AMD EPYC).", "VASP, rev-vdW-DF2 single point with band energies (8 atoms, 200 k-points, bands at 118 k-points): 2.4 min on 16 vCPUs (AMD EPYC).", "Together these used 3.7 vCPU-hours."]}}